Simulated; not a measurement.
{"formula": "ScMg6Zn6", "space_group": "Immm", "property": "Bader charges", "method": {"name": "r²SCAN, with Bader's analysis of the density", "program": "our DFT code", "known_error": "In our tests on over 100 crystals, our DFT code's and VASP's mean charges of an element differed by 0.01 e in the median, and by about 0.3 e at most, in perchlorates, where our DFT code's match a calculation with all the electrons."}, "notes": ["Sites are numbered by element in the order of the structure's list, and are given only where an element's atoms differ by 0.05 e or more.", "A Bader charge is not an oxidation state: in a salt it's usually smaller, and in an alloy it also counts how the atoms share the space.", "Our own script averages the atoms' charges, and gives any maximum of the density on a bond between two like atoms of a non-metal or metalloid to those atoms.", "Electrons between the atoms, as in an electride, count as an atom's unless the density has a maximum there."], "values": {"mean_charges_e": {"Sc": 1.25, "Mg": 1.38, "Zn": -1.5}, "charges_of_unlike_sites_e": {"Mg1": 1.37, "Mg2": 1.42, "Mg3": 1.36, "Zn1": -1.38, "Zn2": -1.56}, "mean_basin_volumes_Å3": {"Sc": 16.0, "Mg": 7.7, "Zn": 27.3}, "electrons_outside_the_atoms_per_formula_unit": 0.55}, "structure": {"cell": {"a": 5.259, "b": 9.267, "c": 9.496}, "sites": [["Sc", "2a", 0, 0, 0], ["Mg", "4g", 0, 0.3446, 0], ["Mg", "4h", 0, 0.312, 0.5], ["Mg", "4i", 0, 0, 0.3442], ["Zn", "4j", 0.5, 0, 0.2241], ["Zn", "8k", 0.25, 0.25, 0.25]], "relaxed_in": "r²SCAN", "starting_structure": "a calculated one from the Alexandria database"}, "ground_state": {"method": "r²SCAN", "program": "our DFT code", "energy_above_hull_meV_per_atom": 43, "magnetic_order": "none"}, "notes_on_the_results": {"notes": ["The density has maxima away from the nuclei, whose 0.55 electrons per formula unit belong to no atom.", "The basins leave out 2% of the cell, where the density is under 0.001 electrons per bohr³ or belongs to no atom."]}, "run_times": {"this_property": ["Our DFT code, r²SCAN single point with Bader charges (13 atoms, 384 k-points): 14 s on 16 vCPUs (Intel Xeon)."]}}